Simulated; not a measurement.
{"formula": "CuSi", "space_group": "Immm", "property": "electric field gradients and quadrupole couplings", "method": {"name": "r²SCAN", "program": "dft", "known_error": "In our tests on 74 crystals, 83 quadrupole couplings of various elements lay typically 10% from the measured ones, and within 25% four times in five, though small ones can be far off."}, "notes": ["The gradients are for atoms at rest. Vzz is the tensor's principal value of largest size. A coupling is the size of eQVzz/h, for the isotope's tabulated quadrupole moment Q (Stone, IAEA, INDC(NDS)-0833, 2021)."], "caution": "Some of these results are doubtful; see the notes after them.", "structure": {"cell": {"a": 2.512, "b": 3.641, "c": 12.084}, "sites": [["Cu", "4i", 0, 0, 0.1817], ["Si", "4i", 0, 0, 0.4007]], "relaxed_in": "r²SCAN", "starting_structure": "a calculated one from the Alexandria database"}, "values": {"sites": {"Cu": {"Vzz_1e21_V_per_m2": -2.15, "asymmetry": 0.12, "Vzz_axis": "along a (towards a neighbouring Cu)", "isotope": "63Cu", "quadrupole_coupling_size_MHz": 11.5, "highest_NQR_line_MHz": 5.74}, "Si": {"Vzz_1e21_V_per_m2": 0.6, "asymmetry": 0.23}}}, "ground_state": {"method": "r²SCAN", "program": "dft", "energy_above_hull_meV_per_atom": 127, "magnetic_order": "none"}, "notes_on_the_results": {"notes": ["By Löwdin's projections, Cu's d orbitals hold 9.70 electrons, and dxy + dx²−y² − (dxz + dyz)/2 − dz² is +0.01, with z along the axis of Vzz. These counts move charge from anions to cations, so they compare only between sites with like neighbours, and to about 0.03 electron. A positive imbalance makes Vzz more positive, but uneven p orbitals, which aren't counted, often outweigh it.", "At Si, a coarser mesh of k-points may change the gradient by up to a quarter, or by 0.04 × 10²¹ V/m² where it is small."]}, "run_times": {"this_property": ["r²SCAN single point with electric field gradients, 2 runs (4 atoms): 13 s (7,500 k-points) and 28 s (19,965 k-points) on 16 vCPUs (AMD EPYC).", "r²SCAN single point (4 atoms, 3,840 k-points): 23 s on 4 vCPUs (AMD EPYC).", "Together these used 12 vCPU-minutes."]}}